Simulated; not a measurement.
{"series": "Interstitial F at the 30° Shockley partial in diamond-cubic elements", "what_changes": "the host", "about": "These values are gathered from the members' own records, and the series may have further members that aren't given here. A pair of members is compared in the methods that have both. The methods disagree on it if two put it in opposite orders, each by more than any stated margin, and it's otherwise too close to tell if one is within that margin. Signs are counted likewise. A percentage is null where the mean size is within the margin. Agreement between methods doesn't show that they're right.", "quantities": [{"quantity": "the binding energy at the best place found, with the Fermi level at mid-gap unless a note says otherwise, in eV (positive for attraction)", "methods_and_checks": ["Plane-wave PAW DFT, on periodic arrays of dislocations 1 to 4 nm apart. r²SCAN relaxed the structures, and the other methods are single points. This kind of calculation missed its small check against measurements. In Si, r²SCAN binds neutral O 44% and neutral B 90% more strongly than measured, and neutral Au 53% more weakly, though measurements average over sites. A weaker check of sites, mostly against images of nitride alloys, passed with 9 of 10: in eight cases in GaN, AlN and diamond (four from one experiment) r²SCAN puts the solute on the observed side of the core, as its size alone would, and in GaN it picks the dislocation that gathers more Al, but not the one that gathers more Mg. Binding energies in other hosts, and the charge levels, are unchecked."], "members": [{"member": "Si", "note": "Its charge is −1 at the core and +1 in the perfect crystal.", "r²SCAN": 1.01, "HSE06": 0.77, "dielectric-dependent r²SCAN hybrid": 0.93}, {"member": "Ge", "note": "Its charge is −1 at the core and −1 in the perfect crystal. Its record lists doubts.", "r²SCAN": 0.76, "HSE06": 0.74, "dielectric-dependent r²SCAN hybrid": 0.76}], "agreement": {"margin": 0.03, "all methods": {"on_each_member's_sign": {"agree": 2, "disagree": 0}, "on_each_pair's_order": {"agree": 0, "disagree": 0, "too_close_to_tell": 1}}, "HSE06 against r²SCAN": {"on_each_member's_sign": {"agree": 2, "disagree": 0}, "on_each_pair's_order": {"agree": 0, "disagree": 0, "too_close_to_tell": 1}, "mean_difference": -0.13, "mean_absolute_difference_as_percent_of_the_mean_size": 14.7, "mean_absolute_difference_in_changes_between_members_as_percent_of_their_mean_size": 88.0}, "dielectric-dependent r²SCAN hybrid against r²SCAN": {"on_each_member's_sign": {"agree": 2, "disagree": 0}, "on_each_pair's_order": {"agree": 1, "disagree": 0}, "mean_difference": -0.04, "mean_absolute_difference_as_percent_of_the_mean_size": 4.5, "mean_absolute_difference_in_changes_between_members_as_percent_of_their_mean_size": 32.0}}}]}